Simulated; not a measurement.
{"formula": "Ca2RhIrN2", "space_group": "Pmmm", "property": "Bader charges", "method": {"name": "r²SCAN, with Bader's analysis of the density", "program": "our DFT code", "known_error": "In our tests on over 100 crystals, our DFT code's and VASP's mean charges of an element differed by 0.01 e in the median, and by about 0.3 e at most, in perchlorates, where our DFT code's match a calculation with all the electrons."}, "notes": ["A Bader charge is not an oxidation state: in a salt it's usually smaller, and in an alloy it also counts how the atoms share the space.", "Our own script averages the atoms' charges, and gives any maximum of the density on a bond between two like atoms of a non-metal or metalloid to those atoms.", "Electrons between the atoms, as in an electride, count as an atom's unless the density has a maximum there.", "The values leave out spin–orbit coupling."], "structure": {"cell": {"a": 3.712, "b": 3.746, "c": 7.029}, "sites": [["Ca", "2q", 0, 0, 0.248], ["Rh", "1f", 0.5, 0.5, 0], ["Ir", "1h", 0.5, 0.5, 0.5], ["N", "1b", 0.5, 0, 0], ["N", "1g", 0, 0.5, 0.5]], "relaxed_in": "r²SCAN", "starting_structure": "a calculated one from the Open Quantum Materials Database"}, "values": {"mean_charges_e": {"Ca": 1.47, "Rh": -0.1, "Ir": -0.16, "N": -1.34}, "mean_basin_volumes_Å3": {"Ca": 12.5, "Rh": 22.8, "Ir": 25.0, "N": 12.5}}, "ground_state": {"method": "r²SCAN", "program": "our DFT code", "energy_above_hull_meV_per_atom": 0, "magnetic_order": "none"}, "run_times": {"this_property": ["Our DFT code, r²SCAN single point with Bader charges (6 atoms, 900 k-points): 23 s on 4 vCPUs (AMD EPYC)."]}}